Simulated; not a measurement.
{"formula": "Cs2CuMnI6", "space_group": "I4/mmm", "property": "Bader charges", "method": {"name": "r²SCAN+U+rVV10 (U = 1.7 eV on Mn), with Bader's analysis of the density", "program": "our DFT code", "known_error": "In our tests on over 100 crystals, our DFT code's and VASP's mean charges of an element differed by 0.01 e in the median, and by about 0.3 e at most, in perchlorates, where our DFT code's match a calculation with all the electrons."}, "notes": ["Sites are numbered by element in the order of the structure's list, and are given only where an element's atoms differ by 0.05 e or more.", "A Bader charge is not an oxidation state: in a salt it's usually smaller, and in an alloy it also counts how the atoms share the space.", "Our own script averages the atoms' charges, and gives any maximum of the density on a bond between two like atoms of a non-metal or metalloid to those atoms.", "The values leave out spin–orbit coupling.", "The remaining notes are on the crystal's structure and ground state.", "r²SCAN binds monovalent Cu in halides too weakly against divalent Cu and the metal, by 0.3 to 0.5 eV for each Cu atom in our tests against measurement. So it makes the real CuCl, CuBr and CuI unstable, and halides with less Cu too stable.", "The ground state's two gaps alone don't show whether spin–orbit coupling has inverted the bands.", "In our tests on five chlorides and bromides, the gap in r²SCAN with a U was up to 1.5 eV too narrow.", "With spin–orbit coupling a gap in r²SCAN+U+rVV10 is usually too narrow, unless the bands are inverted, so it needn't be nearer the real one than the gap without.", "r²SCAN+U+rVV10 can choose the wrong magnetic order, or give one to a crystal that really has none."], "caution": "The crystal's structure or ground state is in some doubt; see the notes after the results.", "structure": {"cell": {"a": 7.974, "c": 11.856}, "sites": [["Cs", "4d", 0, 0.5, 0.25], ["Cu", "2a", 0, 0, 0], ["Mn", "2b", 0, 0, 0.5], ["I", "4e", 0, 0, 0.2699], ["I", "8h", 0.2368, 0.2368, 0]], "relaxed_in": "r²SCAN+U+rVV10 (U = 1.7 eV on Mn)", "starting_structure": "a calculated one from the Alexandria database"}, "values": {"mean_charges_e": {"Cs": 0.83, "Cu": 0.58, "Mn": 1.18, "I": -0.57}, "charges_of_unlike_sites_e": {"I1": -0.62, "I2": -0.55}, "mean_basin_volumes_Å3": {"Cs": 39.1, "Cu": 14.0, "Mn": 13.6, "I": 45.2}}, "ground_state": {"method": "r²SCAN+U+rVV10", "program": "our DFT code", "energy_above_hull_meV_per_atom": 44, "magnetic_order": "ferrimagnetic"}, "notes_on_the_results": {"notes": ["The remaining notes are on the crystal's structure and ground state.", "The crystal's relaxation moved far from the starting structure."]}, "run_times": {"this_property": ["Our DFT code, r²SCAN+U+rVV10 single point with Bader charges (20 atoms, 72 k-points, spin-polarised): 2.0 min on 16 vCPUs (Intel Xeon)."]}}